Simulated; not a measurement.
{"film": "Rh", "face": "Rh(111)", "precursor": "Rh(acac)(CO)2", "co_reactants": ["N2H4"], "abbreviations": {"Hacac": "acetylacetone (enol), C5H8O2", "acac": "acetylacetonate, C5H7O2"}, "about": "A calculated cycle of thermal atomic layer deposition (ALD), in growth on one face of the film itself, so it says nothing of nucleation on another material. Its values are calculated, and use a measurement only where they say so. The precursor and the process may never have been tried, and volatility wasn't calculated. * marks an adsorbed species, (g) a gas and (s) a solid. Formulas show which atoms are joined, and no multiple bonds.", "caveat": "In rev-vdW-DF2's tests of this slab with Cl, CO and an adatom, a finer k-mesh than the energies' moved an energy of adsorption by up to 0.01 eV (0.6%), a wider cell (where the site was the same) by 0.04 eV (2.1%), and more held layers by 0.06 eV (3.0%), where the percentages are of those energies' mean size. The clean slab has no moment in rev-vdW-DF2, but r²SCAN+rVV10 has a magnetic state that is 3 meV an atom lower, which isn't used.", "series": ["Thermal ALD on Rh(111) with N2H4, in which the metal's precursor changes", "Thermal ALD on Rh(111) from Rh(acac)(CO)2, in which the co-reactant changes", "Thermal ALD from Rh(acac)(CO)2 and N2H4, in which the film or its face changes"], "conditions": "Rh(acac)(CO)2 at 10 Pa for 2 s, then N2H4 at 100 Pa for 10 s, each followed by 5 s in vacuum.", "method": {"slab": "The slab was cut from the crystal at rev-vdW-DF2's lattice (a = 3.811 Å), and is 6.6 Å thick, with its lowest 50% of atoms held.", "dft": "Plane-wave PAW DFT in our DFT code. Each adsorbed fragment and each step was calculated alone on a slab about 11 to 14 Å wide. Learned potentials proposed poses and paths, and rev-vdW-DF2 gave the structures and the adsorbates' harmonic vibrations. r²SCAN+rVV10, optB88-vdW and RPBE are single points on those. optB88-vdW is close kin to rev-vdW-DF2, so their agreement shows little. RPBE has no dispersion, and can leave a molecule unbound on those structures, which acts as a false barrier to its landing, so its kinetics means little for bulky precursors.", "network": "The steps were listed by rule: the loss of each ligand, the scissions of small fragments, chosen transfers of H and of ligands, and the ways to volatile products. A step outside that list may be faster. A metal complex or silane that any of our cycles doses is taken only in the pose in which it lands, even where a step makes it on the face. Some have a form that is lower by 0.2 to about 2 eV, so such a step can be far too slow. A larger ligand breaks down only by the one or two routes that a rough search with the learned potential PET-MAD found easiest, and takes H in one order. That choice matters: for one Ru precursor, adding other cycles' carbon fragments cut the growth 7 to 600 times, and the precursor's own deposition thousands of times.", "rates": "Harmonic transition-state theory, on the adsorbates' own modes less a saddle's lowest, with those under 50 cm⁻¹ raised to that, and ideal gases with their full entropy. There's no tunnelling, and equivalent paths count once. Diffusion and a molecule's landing in its adsorbed state are assumed to have no barrier. An atom joins or leaves a solid, with no barrier, as a bare adatom. On a flat face a lone one usually lies well above the solid, so the last ligand may leave more easily at a real step or island. A metal atom can also do so with one of the face's O, as at a kink, and in a further run with one halogen. Either can give etching, which may or may not be real. Where DFT's layers of a compound film's own elements, or of Al or Zn, gather into islands, atoms also pass straight between those and the solids, which can speed etching as well as growth, though a step's values are a lone adatom's. Other atoms first have to leave theirs.", "simulation": "Our own mean-field rate equations, with 15 sites a nm² and nothing fitted to measurements, ran from the clean face for up to 100 cycles. Residues can go on building up for thousands, so even a growth that isn't marked as still changing may later fall, or stop. By-products never return, one with a metal, Si or B but no C or H leaves no faster than its vapour pressure in that functional allows (where it isn't also a reactant, and the calculated solids and 100 Pa of O2 can make it up; RPBE's is often many powers of ten above the others', and can give false etching), and the face keeps its structure. In a cycle, residues stay on top and block the face, and a solid that their chemical potentials favour is only noted. The precursor was also run by itself, on the steps that all its cycles on this face share, and once more with its metal's carbides, nitrides, oxides and phosphides free to grow and one atomic layer of the film within reach. Any carbon of its own can also become graphite, with no barrier, in a third such run, and in no other. In those three its own O, and its N except on a nitride, are crowded as its other fragments are. No other solid has a surface of its own, so the model can miss the growth of an oxide that ends a real window. The cycles ended sooner only where they repeated exactly, or were very slow to integrate. Any others are marked as still changing if their deposit varied by over 5% plus 0.005 atoms a nm² in the last 30, unless they swing. A swing's mean can depend on the time steps. Bare foreign adatoms that are under 1e-20 a site name no solid, unless the face also holds islands of them, or bare carbon chains.", "crowding": "A fragment's binding weakens as in DFT's layers of it, or of one with the same two or more atoms other than H, and steeply beyond the densest, which a small cell can make too sharp for a large ligand. Any other, and NH3, is raised by the layer's spreading pressure times its van der Waals footprint, and if it's volatile by at most its binding. Any attraction in DFT's layers is left out, unless single atoms gather into islands. A gas with a calculated vapour pressure counts as volatile above 1e-4 Pa, a sharp switch that can itself start or stop the growth. Only this cycle's own layers lend their curves, so another cycle on this face may crowd the same fragment differently. A molecule that may lie on top of the layer takes almost no room, so one that evaporates slowly can pile up past a layer. A metal complex's saddle is raised as its reactants are, and any other by the mean of its two sides. There are no hydrogen bonds between unlike species, so NH3 and H2O are hindered too much. In 5678 of our rev-vdW-DF2 calculations of a fragment or a saddle in a layer of another, made after this rule was chosen, the mean rise was 0.52 eV, and 0.80 eV by this rule, whose mean error was 0.50 eV (77% of the rises' mean size). 40% of those layers were of O, CO, Cl or F, and 75% on pure metals. A full layer can jam, since a step's products need their whole size in it, which can give a false lack of growth. Growth can be very sensitive to those sizes: making one residue 7% smaller cut one cycle's a hundredfold, and giving fragments that differ only in H their own sizes, in place of one, moved some onsets by over 200 K, in several functionals alike. The model also assumes that H crowds only H, that bare metal atoms crowd only each other, that a co-reactant's own O, N, halogen, Si, B, Al or Zn species crowd only each other (but for O beside a halide or oxide precursor), and that all the rest crowd each other. In DFT's layers those groups do crowd each other. The assumption stands in for a real layer's defects and for reactions on top of it, so the groups' amounts can add up to more than a real face holds. One further run has a single group. Where a layer was calculated in two cells, and its lone fragment binds more strongly in the wider one than in the narrower, that gain is left out, as is any smaller repulsion."}, "checks_against_measurements": ["This model missed our pass mark against published processes (70% of each outcome right, and temperatures within 50 K, better than guessing their median and 75% in order). So did an earlier version, whose cases guided its changes. It ran at its own doses, on flat faces, and is fitted to no case, but wasn't built blind to any. Growth counted, self-limited or not, at any temperature that the paper tried, unless one foreign solid stayed favoured. The figures are rev-vdW-DF2's. Its new cases are too few for a pass. Of 6 processes that grew the metal, it grew it in 3, but all of those are just old cases with one more dose. In 6 that grew an oxide or a nitride, it grew no metal, but nothing else either. For 7 precursors, its temperatures of decomposition were a mean 219 K from the published ones (42% of the absolute temperature; +162 K with its sign), or 120 K (23%; +40 K) if their carbon can become graphite, against 85 K for guessing their median. Many of the published ones are only upper bounds, and one is disputed. On the old cases, which are no test of the changes, it grew the metal in 19 of the 24 that did (RPBE in 4, and rev-vdW-DF2 in 2 if every adsorbate crowds every other), and wrongly in 3 of the 11 that didn't. It was off by 78 K (16%; +58 K) in 18 lowest reported temperatures of growth, against 47 K for guessing, and by 267 K (50%; +255 K) in 8 of decomposition, or 126 K (24%; +37 K) with graphite, against 86 K. Temperatures outside 50 to 650 °C count as those ends, and without graphite 9 of the 15 precursors didn't decompose below 650 °C. Most of the processes that grew the metal burn the ligands of Ru, Rh or Ir, and none confirms the model's growth from a chloride, or of a silicide or an aluminide.", "Against the tabulated enthalpies of 26 whole reactions of 12 precursors (halides, carbonyls and RuO₄), for each molecule of precursor, the mean absolute error was 1.57 eV (47% of the mean size) in rev-vdW-DF2, 1.59 (47%) in r²SCAN+rVV10, 1.94 (57%) in optB88-vdW and 1.76 (52%) in RPBE. Every one was too far uphill in every method, so the methods' spread doesn't show this error. VASP repeated three of them in all but RPBE, and was a further 0.05 to 0.36 eV uphill (2% to 13% of the error). In rev-vdW-DF2, 93 differences between them of over 0.3 eV (5.1 on average) were 15% off, and 95% had the right sign. So rev-vdW-DF2 missed our pass mark (0.5 eV and 15%). For 3 that burn two precursors' ligands, the mean absolute error was 5.53 eV (8.9% of the mean size) in rev-vdW-DF2, 4.46 (7.1%) in r²SCAN+rVV10, 5.67 (9.1%) in optB88-vdW and 4.88 (7.8%) in RPBE. So rev-vdW-DF2 missed our pass mark (the same).", "Against 15 barriers of small molecules on Ru, Rh, Ir and NiAl, derived from measurements (three are those of functionals that match molecular beams, one of them RPBE), the mean absolute error was 0.41 eV (46% of the mean size) in rev-vdW-DF2, 0.50 (55%) in r²SCAN+rVV10, 0.35 (39%) in optB88-vdW and 0.16 (18%) in RPBE. On average rev-vdW-DF2 put the 7 from the gas 0.56 eV (77%) too low, the 5 splittings on the surface 0.29 eV (31%) too low and the 3 recombinations 0.28 eV (22%) too high. In rev-vdW-DF2, 29 differences between them of over 0.2 eV (0.87 on average) were 58% off, and 86% had the right sign. So rev-vdW-DF2 missed our pass mark (0.2 eV and 25%, with differences under 50% off and 85% right in sign). RPBE met it. Trends between faces are barely tested. No measured case had a halogen, a precursor or a large ligand, or was on Mo or a silicide.", "Against 9 binding energies of H, O and small molecules on Ru, Rh and Ir, derived from measurements, the mean absolute error was 0.33 eV (29% of the mean size) in rev-vdW-DF2, 0.49 (43%) in r²SCAN+rVV10, 0.33 (29%) in optB88-vdW and 0.29 (25%) in RPBE. In rev-vdW-DF2, all of them were too strong. RPBE's error is mostly that of NH₃ and two alkanes, which it binds too weakly or not at all. In rev-vdW-DF2, 7 differences between them of over 0.2 eV (0.61 on average) were 25% off, and 100% had the right sign. So rev-vdW-DF2 missed our pass mark (0.2 eV and 25%, with differences under 50% off and 85% right in sign). Trends between faces are barely tested. No measured case had a halogen, a precursor or a large ligand, or was on Mo or a compound."], "this_network": {"fragments": 66, "steps": {"with a saddle": 104}, "layers": 17}, "how_steps_are_given": "Each functional's list is the reaction energy and the barrier (electronic, in eV), and log10 of the rate constant per second at 200, 300 and 400 °C. All are for the bare face, and count from reactants that lie apart, so crowding changes them. A rate is the constant times each reactant's coverage, and a landing's is for one site at its dose's pressure. The bonds and the prefactor are rev-vdW-DF2's, and the prefactor goes with the electronic barrier at 300 °C. The lists of fastest steps rank only scissions, chosen transfers and desorption, and not additions or most other reverse steps, which may be faster.", "cycle": {"simulation": "rev-vdW-DF2's at 275 °C", "outcome": "self-limited growth", "its last cycle's balance for each Rh atom, to two figures, without traces but with side reactions, which an endless supply of gas can make huge": "Rh(acac)(CO)2(g) + 21 N2H4(g) → Rh(s) + 0.099 CH2CO(g) + 0.22 C2H2(g) + 7.3 NHNH(g) + 2.5 HCN(g) + 3.9 CO(g) + 36 H2(g) + 12 N2(g) + 0.19 NH3(g)", "route": "One closed route along that cycle's net flows, for one unit of Rh. Others run beside it, so its net reaction needn't be the balance.", "net": {"reaction": "Rh(acac)(CO)2(g) + 3/2 N2H4(g) → Rh(s) + 3 HCN(g) + 4 CO(g) + 5 H2(g)", "electronic energy, and free energy at 200, 300 and 400 °C with each gas at 1 bar, in eV": {"rev-vdW-DF2": [8.06, 0.18, -1.14, -2.47], "r²SCAN+rVV10": [8.99, 1.11, -0.22, -1.55], "optB88-vdW": [7.64, -0.24, -1.56, -2.9], "RPBE": [7.05, -0.83, -2.15, -3.48]}, "agreement": "The functionals agree on the sign at 300 °C, where they differ by up to 1.93 eV, or 152% of its mean size.", "by_other_methods": {"about": "Enthalpy at 298 K, partly from measurement. The gases and the solid's free atoms are in each method, in Gaussians, with rev-vdW-DF2's vibrations. The atoms condense by their elements' measured enthalpies of sublimation (CRC Handbook, 2000), and a compound forms from its elements in rev-vdW-DF2. It has no spin–orbit coupling, whose lowering of a heavy atom would put deposition further downhill. No rate or simulation uses it. Against the tabulated enthalpies of 12 reductions of gaseous halides and oxides by H₂, the mean absolute error was 0.46 eV (20% of the mean size) in ωB97M-V, 0.55 (23%) in ωB97M(2) and 0.35 (15%) in CCSD(T). So ωB97M-V missed our pass mark (0.5 eV and 15%). On the 26 reactions by which the slabs' methods were checked, the mean absolute error was 0.72 eV (21% of the mean size) in ωB97M-V, 0.85 (25%) in ωB97M(2) and 0.32 (9.4%) in CCSD(T). On the 3 that burn ligands, the mean absolute error was 1.68 eV (2.7% of the mean size) in ωB97M-V, 1.68 (2.7%) in ωB97M(2) and 0.32 (2.1%) in CCSD(T) (on the 1 that gave a value). No scored case had Rh or Ir.", "enthalpy_at_25_°C_eV": {"CCSD(T)": 4.58, "ωB97M-V": 4.88, "ωB97M(2)": 5.09}}}, "doses": [{"dose": "Rh(acac)(CO)2", "sum": "Rh(acac)(CO)2(g) + N* → Rh(s) + HCN(g) + 4 CO(g) + 2 H2(g) + 2 CH*", "steps": [{"step": "Rh(acac)(CO)2(g) → Rh(acac)(CO)2*", "rev-vdW-DF2": [-3.27, 0.0, 3.7, 3.7, 3.6], "r²SCAN+rVV10": [-3.95, 0.0, 3.7, 3.7, 3.6], "optB88-vdW": [-3.27, 0.0, 3.7, 3.7, 3.6], "RPBE": [-0.67, 0.0, 3.7, 3.1, 2.4]}, {"step": "Rh(acac)(CO)2* → Rh(CH3C(O)CHC(CH2)O)(CO)2* + H*", "rev-vdW-DF2": [-0.44, 0.35, 10.5, 10.9, 11.2], "r²SCAN+rVV10": [-0.55, 0.33, 10.7, 11.1, 11.4], "optB88-vdW": [-0.37, 0.43, 9.6, 10.2, 10.6], "RPBE": [-0.31, 0.42, 9.7, 10.3, 10.7], "bonds_at_the_saddle": "C–H 1.41 Å", "log10_prefactor": 14.0}, {"step": "Rh(CH3C(O)CHC(CH2)O)(CO)2* → Rh(CO)2* + CH3C(O)CHC(CH2)O*", "note": "Its top is the highest of several saddles.", "rev-vdW-DF2": [0.36, 1.0, 3.4, 5.2, 6.5], "r²SCAN+rVV10": [0.27, 1.09, 2.4, 4.4, 5.8], "optB88-vdW": [0.47, 1.01, 3.3, 5.2, 6.5], "RPBE": [0.46, 0.9, 4.5, 6.1, 7.3], "bonds_at_the_saddle": "Rh–O 2.11 Å", "log10_prefactor": 14.0}, {"step": "CH3C(O)CHC(CH2)O* → CH2C(O)CHC(CH2)O* + H*", "rev-vdW-DF2": [-0.4, 0.26, 10.7, 10.9, 11.1], "r²SCAN+rVV10": [-0.52, 0.2, 11.3, 11.4, 11.6], "optB88-vdW": [-0.29, 0.39, 9.3, 9.8, 10.2], "RPBE": [-0.12, 0.52, 7.9, 8.7, 9.2], "bonds_at_the_saddle": "C–H 1.44 Å", "log10_prefactor": 13.2}, {"step": "CH2C(O)CHC(CH2)O* → CH2C(O)CHC(CH)O* + H*", "rev-vdW-DF2": [0.54, 1.13, 3.2, 5.1, 6.4], "r²SCAN+rVV10": [0.63, 1.24, 2.0, 4.1, 5.5], "optB88-vdW": [0.62, 1.2, 2.4, 4.4, 5.8], "RPBE": [0.38, 0.99, 4.7, 6.3, 7.4], "bonds_at_the_saddle": "C–H 1.58 Å", "log10_prefactor": 15.0}, {"step": "CH2C(O)CHC(CH)O* → CH2C(O)CHCO* + CH*", "rev-vdW-DF2": [-0.68, 0.52, 7.8, 8.7, 9.4], "r²SCAN+rVV10": [-0.86, 0.52, 7.8, 8.7, 9.4], "optB88-vdW": [-0.59, 0.6, 7.0, 8.1, 8.8], "RPBE": [-0.45, 0.65, 6.4, 7.6, 8.4], "bonds_at_the_saddle": "C–C 1.82 Å", "log10_prefactor": 13.3}, {"step": "CH2C(O)CHCO* → CH2C(CH)O* + CO*", "rev-vdW-DF2": [-0.26, 0.82, 5.4, 6.9, 7.9], "r²SCAN+rVV10": [-0.28, 0.91, 4.4, 6.1, 7.3], "optB88-vdW": [-0.23, 0.81, 5.5, 7.0, 8.0], "RPBE": [-0.44, 0.6, 7.7, 8.8, 9.6], "bonds_at_the_saddle": "C–C 1.83 Å", "log10_prefactor": 14.1}, {"step": "CH2C(CH)O* → CH2C(C)O* + H*", "rev-vdW-DF2": [-0.1, 0.45, 10.3, 10.9, 11.4], "r²SCAN+rVV10": [-0.17, 0.56, 9.1, 10.0, 10.6], "optB88-vdW": [-0.02, 0.47, 10.1, 10.8, 11.3], "RPBE": [-0.04, 0.23, 12.6, 12.9, 13.1], "bonds_at_the_saddle": "C–H 1.55 Å", "log10_prefactor": 14.9}, {"step": "Rh(CO)2* → Rh(CO)* + CO*", "rev-vdW-DF2": [0.16, 0.29, 10.0, 10.6, 11.0], "r²SCAN+rVV10": [0.25, 0.35, 9.4, 10.1, 10.5], "optB88-vdW": [0.13, 0.24, 10.6, 11.0, 11.4], "RPBE": [0.0, 0.12, 11.8, 12.0, 12.2], "bonds_at_the_saddle": "Rh–O 3.14 Å", "log10_prefactor": 13.1}, {"step": "CH2C(C)O* → CH2CO* + C*", "rev-vdW-DF2": [-0.29, 0.55, 8.4, 9.3, 10.0], "r²SCAN+rVV10": [-0.39, 0.65, 7.3, 8.5, 9.3], "optB88-vdW": [-0.27, 0.54, 8.5, 9.4, 10.1], "RPBE": [-0.27, 0.39, 10.1, 10.8, 11.2], "bonds_at_the_saddle": "C–C 1.99 Å", "log10_prefactor": 14.2}, {"step": "CH2CO* → CHCO* + H*", "rev-vdW-DF2": [-0.17, 0.5, 9.6, 10.3, 10.8], "r²SCAN+rVV10": [-0.14, 0.56, 8.9, 9.7, 10.3], "optB88-vdW": [-0.12, 0.55, 9.0, 9.8, 10.4], "RPBE": [-0.26, 0.4, 10.6, 11.2, 11.6], "bonds_at_the_saddle": "C–H 1.54 Å", "log10_prefactor": 14.7}, {"step": "CHCO* → CO* + CH*", "rev-vdW-DF2": [-1.19, 0.24, 11.0, 11.4, 11.7], "r²SCAN+rVV10": [-1.33, 0.2, 11.4, 11.8, 12.0], "optB88-vdW": [-1.13, 0.32, 10.1, 10.7, 11.0], "RPBE": [-1.11, 0.31, 10.2, 10.8, 11.1], "bonds_at_the_saddle": "C–C 1.59 Å", "log10_prefactor": 13.5}, {"step": "Rh(CO)* → Rh* + CO*", "rev-vdW-DF2": [0.14, 0.35, 9.2, 9.9, 10.3], "r²SCAN+rVV10": [0.17, 0.31, 9.6, 10.2, 10.6], "optB88-vdW": [0.18, 0.34, 9.3, 9.9, 10.4], "RPBE": [0.25, 0.42, 8.5, 9.3, 9.8], "bonds_at_the_saddle": "Rh–C 2.54 Å", "log10_prefactor": 12.9}, {"step": "CO* → CO(g)", "times": "4", "rev-vdW-DF2": [2.1, 2.1, -5.7, -1.9, 0.7], "r²SCAN+rVV10": [2.3, 2.3, -7.8, -3.7, -0.8], "optB88-vdW": [2.0, 2.0, -4.6, -1.0, 1.5], "RPBE": [1.58, 1.58, -0.2, 2.7, 4.6], "log10_prefactor": 16.6}, {"step": "C* + N* → CN*", "rev-vdW-DF2": [0.47, 1.88, -6.2, -2.8, -0.4], "r²SCAN+rVV10": [0.58, 2.05, -8.1, -4.3, -1.6], "optB88-vdW": [0.36, 1.87, -6.2, -2.8, -0.3], "RPBE": [0.3, 1.81, -5.5, -2.2, 0.2], "bonds_at_the_saddle": "C–N 1.84 Å", "log10_prefactor": 13.7}, {"step": "CN* + H* → HCN*", "rev-vdW-DF2": [-0.02, 0.82, 4.6, 6.1, 7.2], "r²SCAN+rVV10": [0.11, 0.87, 4.0, 5.6, 6.8], "optB88-vdW": [-0.05, 0.84, 4.4, 5.9, 7.0], "RPBE": [-0.04, 0.81, 4.6, 6.1, 7.2], "bonds_at_the_saddle": "C–H 1.44 Å", "log10_prefactor": 13.3}, {"step": "HCN* → HCN(g)", "rev-vdW-DF2": [1.53, 1.53, 0.9, 3.6, 5.5], "r²SCAN+rVV10": [1.79, 1.79, -1.9, 1.4, 3.6], "optB88-vdW": [1.42, 1.42, 2.1, 4.7, 6.4], "RPBE": [0.79, 0.79, 8.8, 10.2, 11.1], "log10_prefactor": 17.1}, {"step": "2 H* → H2*, with no saddle by assumption", "times": "2", "note": "Many starts of H2* fell apart as they relaxed on the learned potential PET-MAD, so the simulation lets it split and rejoin with no saddle, beside any path that has one. DFT didn't test that.", "reaction_energy_eV": {"rev-vdW-DF2": 0.57, "r²SCAN+rVV10": 0.62, "optB88-vdW": 0.53, "RPBE": 0.53}}, {"step": "H2* → H2(g)", "times": "2", "rev-vdW-DF2": [0.47, 0.47, 9.4, 10.2, 10.7], "r²SCAN+rVV10": [0.65, 0.65, 7.4, 8.6, 9.3], "optB88-vdW": [0.39, 0.39, 10.3, 10.9, 11.3], "RPBE": [0.22, 0.22, 12.0, 12.3, 12.6], "log10_prefactor": 14.3}, {"step": "Rh* → Rh(s)", "reaction_energy_eV": {"rev-vdW-DF2": -1.55, "r²SCAN+rVV10": -1.62, "optB88-vdW": -1.47, "RPBE": -1.36}}]}, {"dose": "N2H4", "sum": "3/2 N2H4(g) + 2 CH* → 2 HCN(g) + 3 H2(g) + N*", "steps": [{"step": "N2H4(g) → N2H4*", "times": "3/2", "rev-vdW-DF2": [-1.56, 0.0, 5.2, 5.1, 5.1], "r²SCAN+rVV10": [-1.76, 0.0, 5.2, 5.1, 5.1], "optB88-vdW": [-1.52, 0.0, 5.2, 5.1, 5.1], "RPBE": [-0.6, 0.0, 5.2, 5.1, 5.1]}, {"step": "N2H4* → 2 NH2*", "times": "3/2", "rev-vdW-DF2": [-1.3, 0.39, 9.8, 10.4, 10.8], "r²SCAN+rVV10": [-1.44, 0.49, 8.8, 9.5, 10.1], "optB88-vdW": [-1.33, 0.33, 10.4, 10.9, 11.2], "RPBE": [-1.26, 0.33, 10.4, 10.9, 11.2], "bonds_at_the_saddle": "N–N 2.05 Å", "log10_prefactor": 13.8}, {"step": "NH2* → NH* + H*", "times": "3", "rev-vdW-DF2": [-0.28, 0.91, 5.2, 6.6, 7.6], "r²SCAN+rVV10": [-0.34, 0.91, 5.1, 6.5, 7.6], "optB88-vdW": [-0.22, 0.98, 4.4, 6.0, 7.1], "RPBE": [-0.19, 1.01, 4.0, 5.7, 6.8], "bonds_at_the_saddle": "N–H 1.41 Å", "log10_prefactor": 14.6}, {"step": "CH* → C* + H*", "times": "2", "rev-vdW-DF2": [0.28, 1.03, 3.5, 5.2, 6.4], "r²SCAN+rVV10": [0.17, 0.98, 3.9, 5.6, 6.8], "optB88-vdW": [0.35, 1.09, 2.8, 4.6, 5.9], "RPBE": [0.37, 1.1, 2.7, 4.5, 5.9], "bonds_at_the_saddle": "C–H 1.61 Å", "log10_prefactor": 14.2}, {"step": "NH* → H* + N*", "times": "3", "rev-vdW-DF2": [0.08, 1.17, 2.4, 4.3, 5.7], "r²SCAN+rVV10": [-0.01, 1.18, 2.2, 4.2, 5.6], "optB88-vdW": [0.15, 1.23, 1.8, 3.8, 5.3], "RPBE": [0.13, 1.2, 2.0, 4.0, 5.4], "bonds_at_the_saddle": "N–H 1.46 Å", "log10_prefactor": 14.6}, {"step": "C* + N* → CN*", "times": "2", "values": "as above"}, {"step": "CN* + H* → HCN*", "times": "2", "values": "as above"}, {"step": "HCN* → HCN(g)", "times": "2", "values": "as above"}, {"step": "2 H* → H2*", "times": "3", "rev-vdW-DF2": [0.57, 0.59, 7.6, 8.9, 9.8], "r²SCAN+rVV10": [0.62, 0.63, 7.1, 8.5, 9.4], "optB88-vdW": [0.53, 0.57, 8.1, 9.3, 10.1], "RPBE": [0.53, 0.55, 8.1, 9.3, 10.1], "bonds_at_the_saddle": "H–H 1.17 Å", "log10_prefactor": 14.1}, {"step": "H2* → H2(g)", "times": "3", "values": "as above"}]}]}, "competing_reactions": {"fastest_steps_of_each_reactant_and_ligand": {"Rh(acac)(CO)2*": [{"step": "Rh(acac)(CO)2* → Rh(acac)(CO)* + CO*", "rev-vdW-DF2": [-0.12, 0.24, 10.6, 11.0, 11.3], "r²SCAN+rVV10": [-0.1, 0.23, 10.6, 11.1, 11.4], "optB88-vdW": [-0.08, 0.25, 10.5, 10.9, 11.3], "RPBE": [-0.17, 0.24, 10.6, 11.0, 11.3], "bonds_at_the_saddle": "Rh–C 2.66 Å", "log10_prefactor": 13.1}, {"step": "Rh(acac)(CO)2* → Rh(CH3C(O)CHC(CH2)O)(CO)2* + H*", "values": "as above"}, {"step": "Rh(acac)(CO)2* → Rh(CO)2* + acac*", "note": "Its top is the highest of several saddles.", "rev-vdW-DF2": [0.21, 0.96, 3.4, 5.1, 6.4], "r²SCAN+rVV10": [0.13, 0.95, 3.4, 5.2, 6.4], "optB88-vdW": [0.35, 0.98, 3.1, 4.9, 6.2], "RPBE": [0.41, 0.9, 4.0, 5.6, 6.8], "bonds_at_the_saddle": "Rh–O 2.63 Å", "log10_prefactor": 13.6}, {"step": "Rh(acac)(CO)2* → Rh(acac)(CO)2(g)", "rev-vdW-DF2": [3.27, 3.27, -15.3, -9.2, -5.0], "r²SCAN+rVV10": [3.95, 3.95, -22.5, -15.2, -10.1], "optB88-vdW": [3.27, 3.27, -15.3, -9.3, -5.0], "RPBE": [0.67, 0.67, 12.4, 13.1, 13.1], "log10_prefactor": 19.5}], "N2H4*": [{"step": "acac* + N2H4* → Hacac* + NH2NH*", "rev-vdW-DF2": [-0.29, 0.26, 10.4, 10.7, 10.9], "r²SCAN+rVV10": [-0.32, 0.28, 10.3, 10.6, 10.8], "optB88-vdW": [-0.24, 0.29, 10.2, 10.5, 10.7], "RPBE": [-0.22, 0.37, 9.3, 9.8, 10.1], "bonds_at_the_saddle": "N–H 1.57 Å, O–H 1.08 Å", "log10_prefactor": 13.0}, {"step": "N2H4* → 2 NH2*", "values": "as above"}, {"step": "N2H4* → NH2NH* + H*", "rev-vdW-DF2": [-0.4, 0.83, 5.9, 7.1, 8.0], "r²SCAN+rVV10": [-0.5, 0.88, 5.4, 6.7, 7.6], "optB88-vdW": [-0.35, 0.86, 5.7, 6.9, 7.8], "RPBE": [-0.28, 0.88, 5.5, 6.7, 7.6], "bonds_at_the_saddle": "N–H 1.57 Å", "log10_prefactor": 14.4}, {"step": "N2H4* → N2H4(g)", "rev-vdW-DF2": [1.56, 1.56, 1.1, 3.8, 5.7], "r²SCAN+rVV10": [1.76, 1.76, -1.0, 2.1, 4.2], "optB88-vdW": [1.52, 1.52, 1.6, 4.2, 6.0], "RPBE": [0.6, 0.6, 11.4, 12.3, 12.9], "log10_prefactor": 17.6}], "acac*": [{"step": "acac* → CH3C(O)CHC(CH2)O* + H*", "rev-vdW-DF2": [-0.29, 0.39, 10.5, 11.1, 11.4], "r²SCAN+rVV10": [-0.41, 0.32, 11.2, 11.6, 11.9], "optB88-vdW": [-0.25, 0.46, 9.8, 10.4, 10.9], "RPBE": [-0.26, 0.43, 10.1, 10.7, 11.2], "bonds_at_the_saddle": "C–H 1.42 Å", "log10_prefactor": 14.5}, {"step": "acac* + N2H4* → Hacac* + NH2NH*", "values": "as above"}], "CO*": [{"step": "CO* → CO(g)", "values": "as above"}, {"step": "CO* → C* + O*", "rev-vdW-DF2": [0.96, 2.8, -16.9, -11.8, -8.2], "r²SCAN+rVV10": [0.79, 2.83, -17.2, -12.1, -8.4], "optB88-vdW": [1.0, 2.84, -17.4, -12.2, -8.5], "RPBE": [1.24, 3.04, -19.5, -13.9, -10.0], "bonds_at_the_saddle": "C–O 1.86 Å", "log10_prefactor": 12.8}]}, "the_precursor_alone": {"about": "One dose and purge of the precursor on the clean face at 400 °C, in rev-vdW-DF2's simulation.", "gases_given_off_less_taken_up_per_nm2": {"CO(g)": 180, "H2(g)": 93, "C2H2(g)": 57, "Rh(acac)(CO)2(g)": -51, "CH2CO(g)": 30}, "left_on_each_nm2": {"C2*": 4.8, "C*": 1.1, "CHC*": 0.07}, "one_of_its_routes": "Rh(acac)(CO)2(g) → Rh(s) + CH2CO(g) + C2H2(g) + 3 CO(g) + 3/2 H2(g)", "steps": [{"step": "Rh(acac)(CO)2(g) → Rh(acac)(CO)2*", "values": "as above"}, {"step": "Rh(acac)(CO)2* → Rh(CH3C(O)CHC(CH2)O)(CO)2* + H*", "values": "as above"}, {"step": "Rh(CH3C(O)CHC(CH2)O)(CO)2* → Rh(CO)2* + CH3C(O)CHC(CH2)O*", "values": "as above"}, {"step": "CH3C(O)CHC(CH2)O* → CH2C(O)CHC(CH2)O* + H*", "values": "as above"}, {"step": "CH2C(O)CHC(CH2)O* → CH2C(O)CHC(CH)O* + H*", "values": "as above"}, {"step": "CH2C(O)CHC(CH)O* → CH2C(O)CHCO* + CH*", "values": "as above"}, {"step": "CH2C(O)CHCO* → CH2C(CH)O* + CO*", "values": "as above"}, {"step": "CH2C(CH)O* → CH2C(C)O* + H*", "values": "as above"}, {"step": "Rh(CO)2* → Rh(CO)* + CO*", "values": "as above"}, {"step": "CH2C(C)O* → CH2CO* + C*", "values": "as above"}, {"step": "CH2CO* → CH2CO(g)", "rev-vdW-DF2": [1.78, 1.78, -0.5, 2.7, 4.9], "r²SCAN+rVV10": [2.08, 2.08, -3.7, 0.0, 2.6], "optB88-vdW": [1.71, 1.71, 0.2, 3.3, 5.4], "RPBE": [0.81, 0.81, 9.8, 11.2, 12.1], "log10_prefactor": 18.3}, {"step": "Rh(CO)* → Rh* + CO*", "values": "as above"}, {"step": "CO* → CO(g)", "times": "3", "values": "as above"}, {"step": "C* + H* → CH*", "rev-vdW-DF2": [-0.28, 0.74, 5.5, 6.9, 7.8], "r²SCAN+rVV10": [-0.17, 0.82, 4.7, 6.2, 7.3], "optB88-vdW": [-0.35, 0.74, 5.5, 6.9, 7.9], "RPBE": [-0.37, 0.73, 5.6, 7.0, 8.0], "bonds_at_the_saddle": "C–H 1.61 Å", "log10_prefactor": 13.4}, {"step": "2 CH* → C2H2*", "rev-vdW-DF2": [0.46, 1.14, 0.6, 2.8, 4.3], "r²SCAN+rVV10": [0.57, 1.21, -0.1, 2.1, 3.7], "optB88-vdW": [0.4, 1.13, 0.7, 2.9, 4.4], "RPBE": [0.4, 1.13, 0.8, 2.9, 4.4], "bonds_at_the_saddle": "C–C 2.31 Å", "log10_prefactor": 12.8}, {"step": "C2H2* → C2H2(g)", "rev-vdW-DF2": [2.86, 2.86, -13.0, -7.8, -4.2], "r²SCAN+rVV10": [3.15, 3.15, -16.1, -10.4, -6.4], "optB88-vdW": [2.71, 2.71, -11.5, -6.6, -3.1], "RPBE": [2.1, 2.1, -5.0, -1.2, 1.5], "log10_prefactor": 17.3}, {"step": "2 H* → H2*", "times": "3/2", "values": "as above"}, {"step": "H2* → H2(g)", "times": "3/2", "values": "as above"}, {"step": "Rh* → Rh(s)", "values": "as above"}]}, "by_thermodynamics": {"about": "Each reactant's most favourable overall reaction by itself or with the film, whatever its rate, among the calculated solids and this network's gases, by rev-vdW-DF2's free energy at 300 °C.", "Rh(acac)(CO)2": {"reaction": "Rh(acac)(CO)2(g) → Rh(s) + 13/4 C(s) + 2 CO2(g) + 7/4 CH4(g)", "electronic energy, and free energy at 200, 300 and 400 °C with each gas at 1 bar, in eV": {"rev-vdW-DF2": [-2.56, -4.16, -4.47, -4.76], "r²SCAN+rVV10": [-2.56, -4.16, -4.46, -4.75], "optB88-vdW": [-2.48, -4.07, -4.38, -4.67], "RPBE": [-2.2, -3.8, -4.1, -4.4]}, "agreement": "The functionals agree on the sign at 300 °C, where they differ by up to 0.37 eV, or 9% of its mean size."}, "N2H4": {"reaction": "N2H4(g) → 2 H2(g) + N2(g)", "electronic energy, and free energy at 200, 300 and 400 °C with each gas at 1 bar, in eV": {"rev-vdW-DF2": [-0.21, -1.88, -2.13, -2.38], "r²SCAN+rVV10": [-0.06, -1.73, -1.98, -2.23], "optB88-vdW": [-0.34, -2.0, -2.25, -2.51], "RPBE": [-0.4, -2.07, -2.32, -2.57]}, "agreement": "The functionals agree on the sign at 300 °C, where they differ by up to 0.34 eV, or 16% of its mean size."}}, "decomposition_in_the_gas": {"method": "Single points in Gaussian bases in our DFT code, on PBE0-D3(BJ) structures, for the single steps that a search with the learned potential OrbMol-v2 found likeliest. Saddles have transition-state theory's rates, and bonds that break without one a ceiling, from rejoining at every collision. The rates are for 10 Pa of the vapour in 100 Pa of N2, and are forward ones alone, so less is lost where the products rejoin. Surfaces, chains and routes of several steps aren't counted, and can be far faster. Against 5 measured rates of silanes' and aluminium alkyls' eliminations at high pressure, the rates were off by a mean factor of 18.1 in ωB97M-V, 19.8 in PBE0-D3(BJ) and 86.0 in r²SCAN-D4. As free-energy barriers, in ωB97M-V, 8 differences between them of over 0.2 eV (0.68 on average) were 29% off, and 100% had the right sign. So ωB97M-V missed our pass mark (tenfold, with differences under 50% off and 85% right in sign). No transition metal's rate was checked, nor the slowing at low pressure. These rates aren't in the simulation.", "Rh(acac)(CO)2": {"no_result": "It isn't given here."}, "N2H4": {"fastest_at_400_°C": "N2H4 → 2 NH2", "doubts": ["The total lacks N2H4 → NHNH + H2, which has no rate but may be faster."], "log10 of a ceiling on the calculated channels' forward rate per second at 200, 300 and 400 °C": {"ωB97M-V": [-16.7, -11.6, -8.0], "PBE0-D3(BJ)": [-16.1, -11.1, -7.6], "r²SCAN-D4": [-13.5, -9.0, -5.9], "ωB97M(2)": [-16.8, -11.7, -8.1], "CCSD(T)": [-15.6, -10.7, -7.3]}}}}, "simulated_growth": {"about": "Simulated every 25 °C. Growth is the metal's atoms a nm² in the last cycle, and counts from 0.15. It's unlimited, as in chemical vapour deposition, if it's over 30 or if a dose of the precursor by itself still deposits over a quarter as much after 200 to 1,900 s of it, on the shared steps, which lack any traps or routes that this cycle's add. That deposit may then still be changing, by tenfold or more. What one reactant deposits otherwise is named at about that share, and etching is a net loss of the metal. Such rates assume an endless supply of gas. Self-limited growth needn't be saturated, since the cycle may clear the residues that stop a reactant by itself. A window is where growth is self-limited, the metal's share of the deposit is within 9 at.% of the film's, the precursor doesn't go on depositing with its residues, and no foreign solid is named. One is named only if it's favoured at the end of every dose (in unlimited growth, of the precursor's), among the elements and the incomplete set of compounds, nearly all binary, that were calculated. The face also has to hold over one atom a nm² of each of its foreign elements, even if only in whole ligands, so a solid may be favoured within a window too. Of several, the one that gains most for each of its atoms is named, though another may be more stable. All four functionals put every checked deposition from a halide, a carbonyl or RuO4 too far uphill, by about half of its enthalpy's mean size, so a lack of growth, or etching, may be false even where they agree.", "doubt": "The precursor's carbon has no sink in the model's main runs, so any that stays shuts the face, and limits the growth by assumption. A lack of deposition by the precursor alone, or a window's upper end, is therefore no sign that it's stable. In the other limit, if its carbon can also become graphite with no barrier, which may be too easy, the precursor alone first goes on depositing at 150 °C in rev-vdW-DF2. Only bare C atoms and chains become graphite, so any other fragments can jam the face, and delay that by over 100 K. Whether rev-vdW-DF2 has a window rests on which adsorbates are assumed to crowd each other.", "rev-vdW-DF2": {"°C": [100, 150, 200, 250, 300, 350, 400], "Rh in a cycle": [0.011, 0, 0.082, 4.7, 6.4, 17, 52], "Rh from the precursor alone, with no sink for its carbon": [0.0079, 0, 0.009, 0.26, 1.7, 11, 47], "Rh from the precursor alone, if its residues can form solids, and its carbon graphite, with no barrier": [0.013, 1.1, 26, 460, 4900, 30000, 100000], "C left in broken ligands by its first dose": [5.2, 6.8, 14, 12, 11, 11, 11], "at_200_°C_where_the_cycles_give_no_growth": {"left_on_each_nm2": {"N*": 7.9, "CH3C*": 4.9, "CH*": 1.6, "CHC*": 1.1}, "most_limiting_step": "C* + N* → CN*, in the dose and purge of N2H4. Its barrier on the bare face is 1.88 eV. Made ten times faster both ways, it raises the growth a few cycles later from 0.082 to 0.46, the most of 30 tried that pile up no residue. Over the last 20 of 200 more cycles the mean growth is 0.46 with that haste, and 0.082 without."}}, "r²SCAN+rVV10": {"outcomes": {"50 to 225 °C": "no growth of Rh, with solid C favoured", "250 to 275 °C": "self-limited growth, with solid C favoured", "300 to 325 °C": "self-limited growth", "350 to 650 °C": "unlimited growth, with solid C favoured"}, "°C": [100, 150, 200, 250, 300, 350, 400], "Rh in a cycle": [0, 0, 0, 0.2, 4.9, 7.5, 20], "Rh from the precursor alone, with no sink for its carbon": [0, 0.029, 0, 0.042, 0.4, 2.4, 14], "Rh from the precursor alone, if its residues can form solids, and its carbon graphite, with no barrier": [0.0082, 0.077, 3.3, 69, 860, 7000, 40000], "still_changing_in_the_last_cycle": "150 °C", "earlier_cycles_that_did_grow_where_the_last_doesn't,_if_ten_or_more": {"175 °C": 10}, "C left in broken ligands by its first dose": [8.6, 6.2, 9.4, 14, 12, 12, 12], "at_225_°C_where_the_cycles_give_no_growth": {"left_on_each_nm2": {"N*": 7.9, "CH3C*": 6.0, "CH*": 1.0, "CHC*": 0.78}, "most_limiting_step": "C* + N* → CN*, in the dose and purge of N2H4. Its barrier on the bare face is 2.05 eV. Made ten times faster both ways, it raises the growth a few cycles later from 0.022 to 0.1, the most of 28 tried that pile up no residue. Over the last 20 of 200 more cycles the mean growth is 0.1 with that haste, and 0.022 without."}}, "optB88-vdW": {"outcomes": {"50 to 175 °C": "no growth of Rh, with solid C favoured", "200 to 650 °C": "unlimited growth, with solid C favoured"}, "°C": [100, 150, 200, 250, 300, 350, 400], "Rh in a cycle": [0.014, 0, 0.3, 6.7, 26, 150, 520], "Rh from the precursor alone, with no sink for its carbon": [0.021, 0, 0.16, 2.5, 22, 140, 510], "Rh from the precursor alone, if its residues can form solids, and its carbon graphite, with no barrier": [0.02, 2.9, 15, 160, 2500, 26000, 120000], "still_changing_in_the_last_cycle": "100 °C", "earlier_cycles_that_did_grow_where_the_last_doesn't,_if_ten_or_more": {"125 °C": 11}, "C left in broken ligands by its first dose": [9.2, 9.7, 15, 12, 11, 10, 10], "at_175_°C_where_the_cycles_give_no_growth": {"left_on_each_nm2": {"N*": 8.0, "CH3C*": 6.9, "CH*": 0.45, "CHC*": 0.3}, "most_limiting_step": "C2H2* → C2H2(g), in the dose and purge of Rh(acac)(CO)2. Its barrier on the bare face is 2.71 eV. Made ten times faster both ways, it raises the growth a few cycles later from 0.035 to 0.13, the most of 34 tried that pile up no residue. Over the last 20 of 200 more cycles the mean growth is 0.13 with that haste, and 0.035 without."}}, "RPBE": {"outcomes": {"50 to 200 °C": "no growth of Rh, with solid C favoured", "225 to 250 °C": "self-limited growth, with solid C favoured", "275 to 650 °C": "self-limited growth"}, "°C": [100, 150, 200, 250, 300, 350, 400], "Rh in a cycle": [0, 0, 0.067, 0.59, 1.6, 2.0, 2.3], "Rh from the precursor alone, with no sink for its carbon": [0.0064, 0, 0, 0, 0, 0, 0], "Rh from the precursor alone, if its residues can form solids, and its carbon graphite, with no barrier": [0.021, 0.55, 3.9, 23, 150, 210, 120], "C left in broken ligands by its first dose": [1.8, 1.8, 2.5, 3.0, 2.8, 2.6, 2.5], "at_200_°C_where_the_cycles_give_no_growth": {"left_on_each_nm2": {"N*": 5.5, "C*": 3.4}, "most_limiting_step": "C* + N* → CN*, in the dose and purge of N2H4. Its barrier on the bare face is 1.81 eV. Made ten times faster both ways, it raises the growth a few cycles later from 0.067 to 0.23, the most of 24 tried that pile up no residue. Over the last 20 of 200 more cycles the mean growth is 0.23 with that haste, and 0.067 without."}}, "rev-vdW-DF2, if every adsorbate crowds every other": {"50 to 175 °C": "no growth of Rh, with solid C favoured", "200 to 250 °C": "no growth of Rh", "275 to 650 °C": "unlimited growth, with solid C favoured"}}, "one_simulated_cycle": {"about": "Cycle 3 of rev-vdW-DF2's simulation at 275 °C, on each nm². Only the largest amounts are given.", "doses": [{"dose": "Rh(acac)(CO)2", "gases_given_off_less_taken_up": {"CO(g)": 20, "H2(g)": 12, "Rh(acac)(CO)2(g)": -5.0, "HCN(g)": 2.9, "C2H2(g)": 1.1, "CH2CO(g)": 0.5, "N2(g)": 0.025}, "left_after_its_purge": {"N*": 5.4, "CHC*": 2.2, "CH*": 1.8, "C2*": 1.7, "C*": 0.73}}, {"dose": "N2H4", "gases_given_off_less_taken_up": {"H2(g)": 170, "N2H4(g)": -100, "N2(g)": 61, "NHNH(g)": 37, "HCN(g)": 9.5, "NH3(g)": 0.94}, "left_after_its_purge": {"N*": 7.4, "CN*": 0.87}}]}, "simulated_window_up_to_400_°C": {"rev-vdW-DF2": "250 to 275 °C", "r²SCAN+rVV10": "300 to 325 °C", "optB88-vdW": "none", "RPBE": "275 to 400 °C", "agreement": "The functionals disagree on whether there is one.", "rev-vdW-DF2, if every adsorbate crowds every other": "none", "what the precursor's own deposition leaves of each window if its carbon can also become graphite with no barrier": {"rev-vdW-DF2": "none", "r²SCAN+rVV10": "none", "RPBE": "none"}, "caveat": "Within rev-vdW-DF2's window, a long dose of the precursor by itself favours solid C. It might go on decomposing on that solid, which the model can't show, so a real window may end far lower.", "solids_within_a_cycle": "At 275 °C rev-vdW-DF2 favours solid C after Rh(acac)(CO)2, by 1.16 eV an atom. The model keeps such atoms on top, for another dose to remove, so a real film may be less pure, or that solid.", "self-limited growth, without the window's other conditions": {"rev-vdW-DF2": "225 to 275 °C", "r²SCAN+rVV10": "250 to 325 °C", "optB88-vdW": "none", "RPBE": "225 to 400 °C"}}}